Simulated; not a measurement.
{"formula": "Na3LaS3", "space_group": "R-3", "property": "relaxed structure and formation energy", "method": {"name": "r²SCAN+rVV10", "program": "dft"}, "notes": ["A learned potential took the relaxation's first steps, and DFT finished it. No distortion of lower symmetry was looked for, except any that an order of spins or orbitals brings, so the crystal may be unstable against one.", "The hull is built from a list of measured and predicted phases of these elements, in the same method. Most of those were relaxed by a learned potential and then loosely by DFT, which in a few left the potential's cell as it was.", "The formation energy is relative to bcc Na, double hcp La and orthorhombic S₈.", "Our list of phases has no other structure of this formula, so none was compared.", "The gap in r²SCAN+rVV10 is typically 20 to 30% too narrow, by our tests."], "structure": {"cell": {"a": 7.763, "c": 20.487}, "sites": [["Na", "18f", 0.0123, 0.2865, 0.1169], ["La", "6c", 0, 0, 0.3336], ["S", "18f", 0.0077, 0.3813, 0.9208]], "relaxed_in": "r²SCAN+rVV10", "before_relaxation": {"source": "a calculated one from the Alexandria database", "space_group": "R-3", "cell": {"a": 7.828, "c": 20.625}, "sites": [["Na", "18f", 0.0132, 0.2871, 0.1164], ["La", "6c", 0, 0, 0.333], ["S", "18f", 0.0076, 0.3827, 0.9216]]}}, "values": {"formation_energy_eV_per_atom": -1.699, "energy_above_hull_meV_per_atom": 64, "cohesive_energy_eV_per_atom": 4.11, "band_gap_eV": 3.58, "gap_is_direct": false, "least_direct_gap_eV": 3.6, "density_g_per_cm3": 2.83, "volume_Å3_per_atom": 25.46, "magnetic_order": "none", "dimensions_of_bonding": 3, "is_polar": false, "nearest_neighbours_Å": {"Na–S": 2.71, "La–S": 2.89}, "neighbours": {"Na": "4 S at 2.71 to 2.82 Å [NaS₄, with angles of 96 to 135°]", "La": "6 S (3 at 2.89 and 3 at 2.96 Å) [LaS₆ octahedron, angles 80 to 97°]", "S": "4 Na at 2.71 to 2.82 Å and 2 La at 2.89 and 2.96 Å"}, "shortest_distances_of_other_pairs_Å": {"Na–Na": 3.19, "Na–La": 3.64}, "lowest_mixture_of_other_formulas": [{"formula": "NaLaS2", "space_group": "R-3m", "share_of_atoms": 0.571, "formation_energy_eV_per_atom": -2.132, "structure_is_from": "the Materials Project"}, {"formula": "Na2S", "space_group": "Fm-3m", "share_of_atoms": 0.429, "formation_energy_eV_per_atom": -1.271, "structure_is_from": "the Materials Project"}], "energy_above_that_mixture_meV_per_atom": 64}, "notes_on_the_results": {"notes": ["Through its 4 S, Na shares edges with 3 Na and 2 La, and corners with 6 Na (Na–S–Na 87 to 128°) and 4 La. Through its 6 S, La shares edges with 6 Na and 3 La, and corners with 12 Na.", "No moments survive from a start with parallel spins.", "The band gap is indirect, from Γ to the zone-boundary point k = (0, 0.5, 1). The least direct gap lies at Γ. Here k is in the reciprocal axes of the conventional cell."], "on_the_method": {"known_error": "On compounds with a large volume per atom in our tests, it missed measured formation enthalpies by 0.06 eV per atom and volumes by 1.7% on average. Its competing phases and elements may have used any of our builds. Put on one zero, their energies agreed within 0.13 meV per atom in nine of ten, but about one magnetic run in fifty ended in another state."}}, "run_times": {"relaxation_and_ground_state": ["The learned potential PET-MAD, first guess at the structure, which DFT may not use (14 atoms): 17 s on 4 vCPUs (AMD EPYC).", "r²SCAN+rVV10 single point (14 atoms, 3×3×3 k-mesh, spin-polarised): 21 s on 4 vCPUs (Intel Xeon).", "r²SCAN+rVV10 single point (14 atoms, 5×5×5 k-mesh): 8 s on 16 vCPUs (Intel Xeon).", "r²SCAN+rVV10 relaxation (14 atoms, 3×3×3 k-mesh, 4 steps): 6 s on 16 vCPUs (Intel Xeon).", "r²SCAN+rVV10 single point with band energies, 2 runs (14 atoms, 3×3×3 k-mesh): 6 s (bands at 37 k-points) and 7 s (bands at 52 k-points) on 16 vCPUs (Intel Xeon).", "r²SCAN+rVV10 single point with band energies (14 atoms, 3×3×3 k-mesh, bands at 21 k-points): 22 s on 4 vCPUs (Intel Xeon).", "Together these used 11 vCPU-minutes."]}}